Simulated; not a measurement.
{"step": "cyclo[CH2CH2CH2CH2CH2CH2CHCH]* → cyclo[CH2CH2CH2CHCH2CH2CHCH]* + H*", "face": "PtSi(011)", "about": "Part of a network of reactions for the thermal atomic layer deposition of PtSi on itself. The slab was cut from the crystal at rev-vdW-DF2's lattice (a = 5.657, b = 3.626, c = 5.967 Å), and is 8.2 Å thick, with its lowest 50% of atoms held and Si outermost. In rev-vdW-DF2 it had the lowest surface energy of 37 endings of 9 low-index faces that aren't polar, each in its smallest cell, at chemical potentials midway between those of the film's equilibria with its two neighbouring solids. In rev-vdW-DF2's tests of this slab with Cl, CO and an adatom, a finer k-mesh than the energies' moved an energy of adsorption by up to 0.02 eV (1.4%), and more held layers by 0.11 eV (9.7%), where the percentages are of those energies' mean size.", "method": "Plane-wave PAW DFT in our DFT code. rev-vdW-DF2 made the structures and vibrations, from starts that learned potentials proposed, and r²SCAN+rVV10, optB88-vdW and RPBE are single points on those structures. optB88-vdW is close kin to rev-vdW-DF2, so their agreement shows little, and RPBE has no dispersion, so it binds large fragments too weakly. A star marks what is adsorbed. Each fragment is alone in its cell on a clean face, where a film that grows is crowded and rough. Energies are electronic, with no zero-point energy unless they say so. The slab is Pt48Si48, with its lowest 48 atoms held, in a cell of 1.58 nm² by 25 Å, with a dipole correction. Its k-mesh is 2×2 shifted for structures and 2×2 shifted for energies, which are extrapolated from a Gaussian smearing of 0.2 eV. Each energy had a search for lower electronic states. rev-vdW-DF2's also tested for a magnet, and the other methods have spin only where it found one. Wavenumbers are with the slab held still, so by the reduced mass the stretch of a bond to one of its atoms is too low, by up to about half where that atom is much the lighter. Reactants and products are each at their lowest found, and apart, from runs that aren't among those timed here. Free molecules and solids were relaxed in rev-vdW-DF2 too, in cells and meshes of their own, and each method has one cutoff for them and the slab. Atoms count as bonded within 1.22 times the sum of their covalent radii plus 0.1 Å, and hollows of different stacking aren't told apart.", "search": "The learned potential PET-MAD began 54 scans and 120 guesses with the bonds half made, and refined the lowest, which it also tried at 72 other places. Another learned potential climbed from 32 copies of the lowest tops. DFT tried 2 of the lowest paths, and a lower one may exist. Moves between sites and conformers are taken to be faster than the step. One calculator jumped between all these structures, which is the likely cause of any warning on its trajectory's energy. This is a second and harder search, whose top is given in place of the first one's.", "known_errors": ["Against 15 barriers of small molecules on Ru, Rh, Ir and NiAl, derived from measurements (three are those of functionals that match molecular beams, one of them RPBE), the mean absolute error was 0.41 eV (46% of the mean size) in rev-vdW-DF2, 0.50 (55%) in r²SCAN+rVV10, 0.35 (39%) in optB88-vdW and 0.16 (18%) in RPBE. On average rev-vdW-DF2 put the 7 from the gas 0.56 eV (77%) too low, the 5 splittings on the surface 0.29 eV (31%) too low and the 3 recombinations 0.28 eV (22%) too high. In rev-vdW-DF2, 29 differences between them of over 0.2 eV (0.87 on average) were 58% off, and 86% had the right sign. So rev-vdW-DF2 missed our pass mark (0.2 eV and 25%, with differences under 50% off and 85% right in sign). RPBE met it. Trends between faces are barely tested. No measured case had a halogen, a precursor or a large ligand, or was on Mo or a silicide.", "A random 162 steps were searched again on PET-MAD alone, about three times as hard and from another seed. In rev-vdW-DF2 its top was over 0.1 eV lower (about 14% of a typical barrier) in 24, and that much higher in 11. Only 10 of the lower ones were converged saddles that lead to the products, and those were at most 0.5 eV lower.", "As a test of the program alone, VASP made r²SCAN+rVV10 single points on the same structures for 1099 steps of smaller fragments without spin. Its barriers differed from our DFT code's by a mean 0.004 eV (0.6% of their mean size), and by at most 0.03."], "outcome": "The top is a saddle that was converged on DFT's forces, with a negative curvature along its mode. DFT relaxations from its two sides gave the structures before and after it. Those could stop at 0.05 eV/Å, so either may be a shelf and no true minimum.", "top_above_the_reactants_eV": {"rev-vdW-DF2": 1.46, "r²SCAN+rVV10": 1.35, "optB88-vdW": 1.46, "RPBE": 1.94, "range": "0.59 eV, 38% of their mean size (0.11 eV without RPBE)"}, "top_above_the_free_molecule_eV": {"rev-vdW-DF2": -0.42, "r²SCAN+rVV10": -0.88, "optB88-vdW": -0.45, "RPBE": 1.01, "range": "1.89 eV, 274% of their mean size (0.46 eV without RPBE)", "signs": "differ, but only by RPBE's"}, "reaction_energy_eV": {"rev-vdW-DF2": -0.22, "r²SCAN+rVV10": -0.4, "optB88-vdW": -0.17, "RPBE": 0.37, "range": "0.77 eV, 266% of their mean size (0.23 eV without RPBE)", "signs": "differ, but only by RPBE's"}, "rates": {"about": "By transition-state theory, at kT/h over the highest in free energy of the top and the two sides, with no tunnelling, diffusion or count of equivalent paths. Where two fragments meet, a constant is per site, and is to be multiplied by both coverages. The adsorbate's atoms vibrate harmonically on a rigid slab, with imaginary modes and those under 50 cm⁻¹ raised to that, which understates the entropy of what is loosely bound.", "°C": [200, 300, 400], "forward": {"rev-vdW-DF2_zero_point_change_to_the_top_eV": -0.21, "rev-vdW-DF2_prefactor_over_the_top_at_300_°C_per_s": "2.2e+12", "log10_rate_constant_per_s": {"rev-vdW-DF2": [-1.1, 1.3, 3.0], "r²SCAN+rVV10": [0.1, 2.3, 3.9], "optB88-vdW": [-1.1, 1.3, 3.0], "RPBE": [-6.2, -2.9, -0.5], "range": [6.3, 5.2, 4.4], "range_without_RPBE": [1.2, 1.0, 0.9]}}, "backward": {"rev-vdW-DF2_zero_point_change_to_the_top_eV": -0.09, "rev-vdW-DF2_prefactor_over_the_top_at_300_°C_per_s": "1.4e+13", "log10_rate_constant_per_s": {"rev-vdW-DF2": [-3.9, -0.9, 1.3], "r²SCAN+rVV10": [-4.5, -1.4, 0.9], "optB88-vdW": [-3.3, -0.3, 1.7], "RPBE": [-2.7, 0.2, 2.2], "range": [1.8, 1.6, 1.3], "range_without_RPBE": [1.2, 1.1, 0.8]}}, "from_the_gas": {"about": "Of an ideal gas that is trapped at every collision, and then either leaves or takes this step, on 15 sites a nm².", "collisions_per_site_and_s_at_10_Pa": [7700.0, 7000.0, 6400.0], "log10_chance_per_collision": {"rev-vdW-DF2": [-0.5, -1.3, -1.9], "r²SCAN+rVV10": [0.0, 0.0, 0.0], "optB88-vdW": [-0.3, -1.1, -1.7], "RPBE": [-15.6, -13.9, -12.6], "range": [15.6, 13.9, 12.6], "range_without_RPBE": [0.5, 1.3, 1.9]}}}, "in_rev-vdW-DF2": {"apart": {"cyclo[CH2CH2CH2CH2CH2CH2CHCH]*": "C to 1 Si (×2)", "cyclo[CH2CH2CH2CHCH2CH2CHCH]*": "C to 1 Pt; C to 1 Si (×2)", "H*": "H to 1 Si"}, "along_the_path": {"before": {"eV_against_the_top_on_the_structures_mesh": -1.37, "parting_C14–H16_Å": 1.1, "bonded": "C to 1 Si (×2)"}, "top": {"eV_against_the_top_on_the_structures_mesh": 0.0, "parting_C14–H16_Å": 2.03, "bonded": "C to 1 Si (×2); H to 1 Si"}, "after": {"eV_against_the_top_on_the_structures_mesh": -0.63, "parting_C14–H16_Å": 3.02, "bonded": "C to 1 Si (×2); C to 1 Pt; H to 1 Si"}}, "at_the_top": {"bonds_to_the_slab_Å": {"C1–Si(s)": [1.97], "C3–Si(s)": [1.97], "H16–Si(s)": [1.56]}, "own_bonds_Å": {"C1–C3": 1.59, "C3–C5": 1.55, "C5–C8": 1.53, "C8–C11": 1.55, "C11–C14": 1.48, "C14–C17": 1.47, "C1–C20": 1.53, "C17–C20": 1.56}, "bader_charge_e": -1.42, "bader_charges_e": {"C1": -0.57, "C3": -0.58, "C5": 0.05, "C8": 0.04, "C11": 0.04, "C14": -0.05, "C17": 0.03, "C20": 0.05}, "work_function_eV": {"clean": 5.07, "with_it": 4.24}, "moment_of_the_cell_μB": 0.5, "largest_move_of_a_slab_atom_Å": 0.25, "wavenumbers_cm-1": "417i 74 102 118 135 170 193 249 276 324 339 387 423 472 518 542 610 689 697 779 789 809 840 848 883 945 956 977 1002 1030 1057 1084 1096 1133 1140 1167 1186 1217 1236 1249 1272 1286 1291 1309 1329 1332 1371 1411 1414 1418 1433 1439 1588 2880 2896 2899 2905 2913 2922 2925 2947 2952 2954 2967 2969 3043", "structure_Å": "C1 0.00 0.00 1.79; H2 -0.31 0.97 2.24; C3 -1.32 -0.89 1.77; H4 -2.14 -0.15 1.78; C5 -1.58 -1.80 2.99; H6 -1.24 -1.29 3.91; H7 -2.68 -1.86 3.09; C8 -1.09 -3.25 2.98; H9 -1.43 -3.75 2.05; H10 -1.58 -3.79 3.81; C11 0.44 -3.51 3.13; H12 0.80 -3.15 4.10; H13 0.56 -4.61 3.12; C14 1.20 -2.92 2.01; H15 0.84 -3.16 1.01; H16 2.54 -4.29 1.36; C17 2.00 -1.70 2.20; H18 2.76 -1.87 2.99; H19 2.53 -1.44 1.27; C20 1.16 -0.48 2.68; H21 0.78 -0.69 3.69; H22 1.87 0.36 2.79; Si(s) 0.50 0.61 -0.01; Si(s) -1.66 -1.70 0.00; Si(s) 3.00 -4.75 -0.06"}}, "notes": ["The top's structure and vibrations were found without spin. Its single point has spin, which lowers it by 0.03 eV in rev-vdW-DF2.", "No barrier was sought between the gas and its adsorbed state."], "run_times": ["a search for a fragment's poses with the learned potential PET-MAD (118 atoms): 2,861 s on 16 vCPUs (Intel Xeon 6975P-C).", "a search for a step's saddles with the learned potential PET-MAD (118 atoms): 4,979 s on 16 vCPUs (AMD EPYC 9755).", "rev-vdW-DF2 search for a saddle and its ends in our DFT code, with the learned potential PET-MAD choosing the steps (118 atoms): 1,691 s on 16 vCPUs (AMD EPYC 9755).", "rev-vdW-DF2 relaxation of a slab in our DFT code (96 atoms): 43 s on 16 vCPUs (AMD EPYC).", "rev-vdW-DF2 single point on a slab in our DFT code, with a search for lower electronic states, 3 runs (96 to 118 atoms): 25 to 704 s each on 16 vCPUs (AMD EPYC, AMD EPYC 9755).", "r²SCAN+rVV10 single point on a slab in our DFT code, with a search for lower electronic states, 2 runs (96 to 118 atoms): 137 to 761 s each on 16 vCPUs (AMD EPYC, AMD EPYC 9755).", "optB88-vdW single point on a slab in our DFT code, with a search for lower electronic states, 2 runs (96 to 118 atoms): 42 to 528 s each on 16 vCPUs (AMD EPYC, AMD EPYC 9755).", "RPBE single point on a slab in our DFT code, with a search for lower electronic states, 2 runs (96 to 118 atoms): 25 to 353 s each on 16 vCPUs (AMD EPYC, AMD EPYC 9755).", "searches for saddles and their ends with a learned potential, and not DFT (118 atoms): 12 s on one shared H100.", "rev-vdW-DF2 force constants of an adsorbate by finite differences in our DFT code, 4 runs (118 atoms): 1,259 to 1,491 s each on 16 vCPUs (AMD EPYC 9755)."]}